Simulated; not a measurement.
{"material": "amorphous Ti₈₄Si₉Nb₇ oxide", "family": "optical oxide films and glasses", "design": {"base": "Ti", "second": "Nb", "second_percent": 7, "third": "Si", "third_percent": 9, "fourth": null, "fourth_percent": 0}, "nominal_atomic_percent": {"Nb": 2.31, "O": 67.05, "Si": 2.97, "Ti": 27.68}, "method": "One cell of this glass, which learned potentials quenched from the melt and DFT then relaxed. One cell's values scatter about the glass's. Springs kept the hot anions from pairing. So fast a quench leaves more disorder than a real glass has, and the composition may really crystallise or unmix. VASP then calculated the cells in r²SCAN+rVV10 at one k-point, without spin. A cell counts as relaxed if no force is over 0.15 eV/Å. A learned potential proposes how the ions follow a strain or a field, and directions in which it slides are pinned. That can leave one cell's modulus a fifth too high. The moduli are Voigt's averages, an upper bound. Neighbours are counted within 1.32 times the cation's usual distance to its three nearest anions, and their means are over the cations. The mean bond length averages each kind of bond's median. The formation energy is from the elements' crystals and molecules, whose runs had their own cutoff and k-meshes, with no correction. The electrons' responses are plain r²SCAN's. The spectrum is of independent electrons on a finer mesh, with the empty bands raised by HSE06's shift. Tauc's line is fitted where α is 30,000 to 200,000 per cm, and no gap is given where it ends well below the cells' lowest transitions. The index is at 633 nm, from ε∞ in a finite field, with that spectrum's dispersion.", "check_against_measurements": {"summary": "Against measurements on dense films and bulk glasses of oxides and oxynitrides, this method's mean error, and its root-mean-square error in a change, were: density 1% low and 5% (45 cases); Young's modulus 18% low and 21% (29 cases); index 1% high and 3% (34 cases); dielectric constant κ 3% low and 37% (76 cases); Tauc gap 13% low and 23% (31 cases, and 1 with no value). Over amorphous materials of all sorts, they were 1% high and 2% for 50 bond lengths, and 1% high and 13% for 53 coordination numbers. No formation energy or thermal conductivity was compared.", "properties": {"density": {"bar": "met", "least_change_taken_as_resolved": "12%"}, "Young's modulus": {"bar": "missed, with an error in a change of 21% (23% among films), against a bar of 11% and 64% for predicting no change", "least_change_taken_as_resolved": "26%"}, "refractive index": {"bar": "missed, with an error in a change of 4.1% among films, against a bar of 3.5% and 19% for predicting no change", "least_change_taken_as_resolved": "7%"}, "dielectric constant κ": {"bar": "missed, with an error in a change of 37% (45% among films), against a bar of 15% and 90% for predicting no change", "least_change_taken_as_resolved": "57%"}, "Tauc gap": {"bar": "missed, with an error in a change of 23%, against a bar of 9% and 39% for predicting no change", "least_change_taken_as_resolved": "26%"}, "mean bond length": {"bar": "missed, with an error in a change of 2.7% among films, against a bar of 2% and 22% for predicting no change", "least_change_taken_as_resolved": "4%"}, "mean coordination number": {"bar": "missed, with an error in a change of 13% (15% among films), against a bar of 10% and 69% for predicting no change", "least_change_taken_as_resolved": "17%"}}}, "atoms_in_the_cell": {"Nb": 2, "O": 65, "Si": 3, "Ti": 27}, "density_g_per_cm3": 3.887, "youngs_modulus_gpa": 131.253, "mean_coordination": 5.406, "mean_bond_length_angstrom": 1.908, "formation_energy_ev_per_atom": -3.222, "static_dielectric_constant": 26.675, "refractive_index": 2.343, "tauc_gap_ev": 4.032, "bulk_modulus_gpa": 102.684, "shear_modulus_gpa": 50.993, "electronic_dielectric_constant": 5.165, "hse06_gap_between_levels_at_gamma_ev": 4.085, "failures": [], "structure_from_the_learned_potential": {"cubic_cell_side_angstrom": 10.351, "positions_angstrom": {"Nb": [[2.606, 0.504, 4.517], [3.328, 7.235, 5.718]], "O": [[3.615, 0.009, 2.633], [0.619, 5.248, 0.532], [2.489, 3.759, 5.42], [5.601, 4.947, 9.126], [4.746, 7.604, 8.748], [0.113, 8.088, 10.07], [1.787, 0.932, 6.22], [9.578, 10.156, 5.953], [8.897, 0.263, 0.423], [6.697, 1.019, 6.479], [2.317, 2.041, 3.251], [1.74, 6.665, 8.759], [10.008, 8.033, 7.391], [9.809, 2.649, 6.041], [5.173, 8.03, 6.069], [7.924, 5.076, 0.317], [2.714, 4.687, 2.568], [3.474, 0.694, 9.851], [1.867, 7.427, 2.343], [4.997, 8.88, 0.781], [2.943, 9.398, 7.844], [1.331, 2.131, 8.647], [5.565, 9.929, 8.41], [6.634, 2.225, 4.158], [7.835, 2.936, 1.798], [3.56, 6.114, 4.376], [2.712, 8.898, 4.858], [3.323, 6.108, 0.498], [2.345, 3.083, 0.602], [9.377, 5.445, 6.236], [3.883, 2.204, 7.487], [0.966, 10.233, 3.693], [7.627, 8.343, 6.0], [8.998, 1.403, 8.253], [8.273, 4.039, 4.43], [0.522, 5.284, 4.099], [6.932, 6.139, 4.545], [5.373, 3.965, 5.977], [9.867, 8.654, 2.211], [7.883, 9.336, 8.312], [1.568, 6.807, 6.215], [6.573, 1.827, 9.563], [7.155, 6.909, 8.264], [2.947, 4.307, 8.636], [2.487, 8.576, 10.234], [5.232, 4.529, 3.143], [9.305, 6.13, 8.84], [6.583, 0.252, 1.723], [8.006, 3.873, 7.747], [4.342, 1.109, 5.096], [5.732, 6.264, 1.446], [0.601, 10.262, 8.528], [4.875, 7.795, 3.322], [8.774, 0.643, 3.245], [0.364, 4.296, 7.87], [1.227, 0.768, 0.854], [6.131, 9.923, 4.245], [10.2, 3.26, 2.729], [9.793, 7.758, 4.731], [7.355, 8.21, 2.831], [4.704, 2.215, 1.396], [7.845, 7.976, 0.378], [9.985, 2.994, 10.318], [8.871, 5.779, 2.455], [3.906, 5.865, 7.076]], "Si": [[9.226, 8.586, 6.042], [9.396, 3.946, 6.924], [5.969, 0.994, 5.026]], "Ti": [[2.754, 1.027, 8.116], [7.426, 5.18, 8.896], [6.417, 7.881, 4.502], [4.064, 5.851, 9.048], [0.758, 8.498, 3.435], [1.474, 8.639, 8.701], [1.446, 3.819, 9.615], [6.376, 1.923, 1.002], [3.688, 3.914, 6.737], [8.603, 2.448, 3.37], [10.309, 1.108, 10.017], [7.427, 6.678, 1.573], [9.224, 5.743, 4.318], [7.204, 0.775, 8.219], [10.296, 1.091, 6.968], [6.326, 4.224, 4.514], [6.225, 8.342, 7.632], [4.206, 9.275, 9.601], [0.417, 6.169, 7.542], [9.482, 4.264, 1.201], [8.402, 9.748, 1.967], [1.636, 6.944, 0.631], [4.196, 5.895, 2.499], [2.894, 1.532, 1.357], [8.852, 7.898, 9.201], [5.162, 9.462, 2.483], [1.713, 3.852, 3.692]]}}, "structure_relaxed_by_dft": {"cubic_cell_side_angstrom": 10.36, "positions_angstrom": {"Nb": [[2.667, 0.559, 4.551], [3.366, 7.384, 5.815]], "O": [[3.633, 0.059, 2.622], [0.595, 5.225, 0.578], [2.539, 3.75, 5.402], [5.584, 4.971, 9.087], [4.747, 7.581, 8.707], [0.153, 8.065, 9.942], [1.799, 0.984, 6.228], [9.644, 10.123, 5.91], [8.89, 0.247, 0.374], [6.694, 0.992, 6.488], [2.238, 2.042, 3.218], [1.73, 6.405, 8.856], [9.832, 7.96, 7.382], [9.845, 2.625, 6.007], [5.268, 7.883, 6.098], [7.898, 5.065, 0.298], [2.751, 4.681, 2.58], [3.506, 0.673, 9.914], [1.894, 7.446, 2.248], [4.912, 8.79, 0.826], [3.043, 9.504, 7.845], [1.318, 2.101, 8.678], [5.601, 9.909, 8.473], [6.673, 2.254, 4.183], [7.801, 2.947, 1.81], [3.14, 6.358, 4.391], [3.152, 9.155, 5.043], [3.327, 6.091, 0.49], [2.31, 3.088, 0.607], [9.491, 5.421, 6.222], [3.932, 2.169, 7.488], [1.106, 10.005, 3.762], [7.604, 8.431, 5.991], [9.029, 1.368, 8.226], [8.307, 4.038, 4.453], [0.55, 5.319, 4.055], [7.058, 6.16, 4.58], [5.464, 4.016, 6.102], [9.816, 8.645, 2.108], [7.896, 9.356, 8.351], [1.665, 7.504, 6.693], [6.599, 1.868, 9.565], [7.212, 6.908, 8.301], [3.014, 4.204, 8.652], [2.501, 8.465, 10.029], [5.116, 4.712, 3.424], [9.344, 6.078, 8.871], [6.522, 0.241, 1.693], [8.035, 3.877, 7.711], [4.373, 1.298, 5.04], [5.701, 6.205, 1.521], [0.649, 10.208, 8.448], [4.875, 7.759, 3.395], [8.778, 0.627, 3.202], [0.393, 4.252, 7.861], [1.228, 0.742, 0.825], [6.091, 9.936, 4.259], [10.166, 3.266, 2.721], [9.764, 7.71, 4.709], [7.323, 8.219, 2.809], [4.694, 2.288, 1.398], [7.835, 7.972, 0.375], [9.989, 2.962, 10.316], [8.844, 5.787, 2.444], [3.764, 5.831, 7.049]], "Si": [[9.212, 8.577, 5.999], [9.438, 3.912, 6.902], [5.979, 1.017, 5.025]], "Ti": [[2.785, 1.04, 8.164], [7.394, 5.14, 8.894], [6.466, 7.886, 4.501], [4.0, 5.84, 9.056], [0.671, 8.371, 3.31], [1.51, 8.574, 8.419], [1.457, 3.845, 9.613], [6.347, 1.94, 0.995], [3.728, 3.892, 6.75], [8.592, 2.435, 3.363], [10.338, 1.08, 9.978], [7.391, 6.655, 1.564], [9.219, 5.709, 4.295], [7.219, 0.784, 8.234], [10.339, 1.058, 6.929], [6.349, 4.258, 4.596], [6.246, 8.334, 7.664], [4.193, 9.264, 9.62], [0.335, 6.15, 7.652], [9.478, 4.233, 1.182], [8.35, 9.772, 1.912], [1.609, 6.941, 0.521], [4.101, 5.993, 2.553], [2.881, 1.543, 1.368], [8.833, 7.93, 9.206], [5.125, 9.438, 2.489], [1.722, 3.87, 3.708]]}}, "run_times": ["melt and quench on the learned potential PET-MAD-S 1.6 (with VASP's single points, to correct its pressure), 6 runs (97 to 101 atoms): 8,359 to 9,121 s each on 4 vCPUs (AMD EPYC).", "r²SCAN+rVV10 relaxation in VASP, 6 runs (97 to 101 atoms): 606 to 5,311 s each on 16 vCPUs (AMD EPYC, Intel Xeon).", "r²SCAN response to a field in VASP, 4 runs (97 to 100 atoms): 1,933 to 2,240 s each on 16 vCPUs (AMD EPYC).", "r²SCAN+rVV10 force constants in VASP, 4 runs (97 to 100 atoms): 560 to 2,100 s each on 16 vCPUs (AMD EPYC, Intel Xeon).", "r²SCAN+rVV10 elastic constants in VASP, 6 runs (97 to 101 atoms): 1,659 to 3,658 s each on 16 vCPUs (AMD EPYC, Intel Xeon).", "HSE06 levels in VASP, 4 runs (97 to 100 atoms): 181 to 330 s each on 16 vCPUs (AMD EPYC, Intel Xeon).", "r²SCAN optical spectrum in VASP, 4 runs (97 to 100 atoms): 592 to 929 s each on 16 vCPUs (AMD EPYC, Intel Xeon)."]}